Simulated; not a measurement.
{"formula": "La3CoInS7", "space_group": "P6_3", "property": "surface energy and band edges", "of": {"face": "(0 0 0 1)", "terminations": ["CoS, with 3 La at 1.21 Å beneath it as cut", "In, with 3 S at 1.05 Å beneath it as cut"]}, "method": {"name": "r²SCAN on a slab", "program": "dft"}, "notes": ["Those differ slightly, which adds to the error of any difference between the runs, and can by itself fail a check.", "The cut isn't flat, but goes round some atoms.", "The cut breaks 6.7 La–S (2.97 to 3.13 Å), 3.4 Co–S (2.46 to 2.49 Å) and 2.2 In–S (2.40 Å) bonds per nm², for the two new faces together.", "The slab's two sides differ, so its energy and stress are their means, and any pair of numbers is in the order of the terminations.", "The slab is bare and stoichiometric. A learned potential (PET-OMat) chose its cut.", "The remaining notes are on the crystal's structure and ground state.", "r²SCAN can choose the wrong magnetic order, or give one to a crystal that really has none."], "caution": "Some of these results are doubtful; see the notes after them.", "structure": {"cell": {"a": 10.155, "c": 6.353}, "sites": [["La", "6c", 0.1515, 0.3736, 0], ["Co", "2a", 0, 0, 0.1869], ["In", "2b", "1/3", "2/3", 0.5713], ["S", "2b", "1/3", "2/3", 0.193], ["S", "6c", 0.0822, 0.5669, 0.7372], ["S", "6c", 0.0942, 0.2243, 0.4191]], "relaxed_in": "r²SCAN", "starting_structure": "a measured one from the Crystallography Open Database", "slab": {"atoms": 144, "thickness_A": 19.1, "surface_cell": {"a": 10.17, "b": 17.57, "gamma": 89.9}}}, "values": {"mean_surface_energy_J_per_m2": null, "ionisation_energy_eV": null, "electron_affinity_eV": null}, "ground_state": {"method": "r²SCAN", "program": "dft", "energy_above_hull_meV_per_atom": 29, "magnetic_order": "antiferromagnetic"}, "notes_on_the_results": {"notes": ["As cut, the slab has an electric field inside, from a polar cut or from charge that passes between its sides, and it wasn't relaxed. Another termination of this face needn't have one. Such a field tilts a slab's levels, and makes its energy depend on its thickness. So its figures are unreliable, and none is given as a value.", "The remaining notes are on the crystal's structure and ground state.", "In its magnetic order, a distortion shifts atoms by up to 0.02 Å, which is averaged out in the structure that is given.", "Without a U, the gap in r²SCAN of a compound with moments on an open d shell can be several times too narrow."], "on_the_method": {"known_error": "None applies, since it gives no value."}}, "run_times": {"this_property": ["The learned potential PET-OMat, first guess at the structure, which DFT may not use (48 atoms): 14 s on 4 vCPUs (AMD EPYC).", "The learned potential PET-OMat, screening and relaxations of candidate slabs, 6 runs: from 11 s (at most 96 atoms) to 8.2 min (at most 200 atoms, 5 faces) on 16 vCPUs, summing to 23 min.", "r²SCAN relaxation in a fixed cell, 3 runs (12 k-points, spin-polarised, cell with vacuum): from 3.6 min (48 atoms, 6 steps) to 14 min (96 atoms, 5 steps) on 16 vCPUs (AMD EPYC), summing to 22 min.", "r²SCAN relaxation in a fixed cell (96 atoms, 6 k-points, spin-polarised, cell with vacuum, 11 steps): 12 min on 32 vCPUs (AMD EPYC).", "r²SCAN single point, 8 runs (spin-polarised): from 77 s (48 atoms, 30 k-points) to 12 min (96 atoms, 15 k-points, cell with vacuum) on 16 vCPUs (AMD EPYC), summing to 35 min.", "r²SCAN single point, 9 runs (spin-polarised): from 6.3 min (48 atoms, 264 k-points) to 67 min (144 atoms, 24 k-points, cell with vacuum) on 32 vCPUs, summing to 3.1 h.", "r²SCAN relaxation in a fixed cell, with its SCF unconverged (96 atoms, 12 k-points, spin-polarised, cell with vacuum): 3.9 h on 16 vCPUs (AMD EPYC).", "r²SCAN relaxation in a fixed cell (96 atoms, 12 k-points, spin-polarised, cell with vacuum, 5 steps): 2.7 h on 32 vCPUs (AMD EPYC).", "r²SCAN single point (96 atoms, 15 k-points, spin-polarised, cell with vacuum): 4.5 h on 16 vCPUs (AMD EPYC).", "r²SCAN single point with band energies (96 atoms, 15 k-points, bands at 17 k-points, spin-polarised, cell with vacuum): 18 min on 16 vCPUs (AMD EPYC).", "HSE06 single point with band energies (48 atoms, 4 k-points, bands at 2 k-points, spin-polarised): 2.0 min on 32 vCPUs (AMD EPYC).", "r²SCAN single point with band energies, 3 runs (spin-polarised): from 39 s (48 atoms, 6 k-points, bands at 1 k-point) to 19 min (96 atoms, 15 k-points, bands at 14 k-points, cell with vacuum) on 16 vCPUs (AMD EPYC), summing to 21 min.", "r²SCAN single point, 2 runs (48 atoms, spin-polarised): 1.7 min (6 k-points, cell with vacuum) and 2.1 min (36 k-points) on 16 vCPUs (AMD EPYC).", "r²SCAN single point, 2 runs (240 atoms, 4 k-points, spin-polarised, cell with vacuum): 8.9 to 48 min each on 32 vCPUs.", "HSE06 single point (48 atoms, 6 k-points, spin-polarised, cell with vacuum): 10 min on 16 vCPUs (AMD EPYC).", "HSE06 single point, with its SCF unconverged (48 atoms, 6 k-points, spin-polarised, cell with vacuum): 16 min on 16 vCPUs (AMD EPYC).", "HSE06 single point, unfinished (48 atoms, 6 k-points, spin-polarised, cell with vacuum): 20 h on 16 vCPUs (AMD EPYC).", "r²SCAN single point, out of memory (240 atoms, 16 k-points, spin-polarised, cell with vacuum): 20 s on 16 vCPUs (AMD EPYC).", "Together these used 719 vCPU-hours.", "These runs were for 8 cuts of its faces together."]}}